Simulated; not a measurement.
{"formula": "Na3MoO3F3", "space_group": "R3", "property": "Seebeck coefficient against doping and temperature", "of": {"carriers": "holes"}, "method": {"name": "Boltzmann equation at a constant relaxation time, on HSE06's bands with spin–orbit coupling, as our own script fitted them to its levels and r²SCAN's", "program": "The DFT code and BoltzTraP2 26.3.1", "known_error": "In our only tests with gaps over 1 eV in r²SCAN, on three oxides and TiCoSb, whose gaps reach 2.2 eV, it fell short of all 14 measured coefficients, typically by a third."}, "notes": ["BoltzTraP2 interpolated the bands from 66 k-points that symmetry leaves distinct, and misses further points near the edges by about 1 meV.", "Each mass is that of one parabolic band with as many holes and the same conductivity or Seebeck coefficient.", "While one sign of carrier conducts, the coefficient depends on how the relaxation time changes with energy, and not on its length. The second set of values has scattering in proportion to the density of states, which in doped crystals missed measurements by more, nearly always falling short, and sometimes had the wrong sign.", "Doping only moves the Fermi level in the static crystal's bands, which is crude at 10²¹ per cm³. Phonon drag and polarons are left out, and whether the crystal can be so doped or so heated isn't calculated.", "The remaining notes are on the crystal's structure and ground state.", "In a wide-gap oxide of Ti, V, Nb, Ta, Mo or W, the gap in r²SCAN is typically 0 to 15% below the measured edge of absorption, by our tests."], "caution": "Some of these results are doubtful; see the notes after them.", "values": {"net_doping_per_cm3": [1e+18, 1e+19, 1e+20, 1e+21], "seebeck_coefficient_microvolt_per_K": {"300 K": [815, 616, 418, 217], "600 K": [850, 651, 452, 252], "900 K": [872, 674, 475, 276]}, "seebeck_coefficient_with_scattering_by_density_of_states_microvolt_per_K": {"300 K": [805, 607, 409, 212], "600 K": [848, 650, 451, 251], "900 K": [868, 670, 471, 271]}, "seebeck_coefficient_by_axis_microvolt_per_K": {"a": {"300 K": [814, 615, 416, 216], "600 K": [846, 647, 448, 248], "900 K": [868, 669, 471, 271]}, "c": {"300 K": [971, 773, 575, 383], "600 K": [977, 778, 580, 378], "900 K": [957, 759, 560, 359]}}, "conductivity_over_relaxation_time_1e18_per_ohm_m_s": {"300 K": [0.0019, 0.019, 0.19, 1.8], "600 K": [0.0011, 0.011, 0.11, 1.1], "900 K": [0.00075, 0.0074, 0.074, 0.71]}, "conductivity_over_relaxation_time_by_axis_1e18_per_ohm_m_s": {"a": {"300 K": [0.0029, 0.029, 0.28, 2.7], "600 K": [0.0016, 0.016, 0.16, 1.5], "900 K": [0.0011, 0.011, 0.11, 1.0]}, "c": {"300 K": [5.2e-05, 0.00052, 0.0052, 0.054], "600 K": [0.0001, 0.001, 0.01, 0.11], "900 K": [0.00011, 0.0011, 0.011, 0.11]}}, "fermi_level_below_the_valence_band_top_eV": {"300 K": [-0.2, -0.14, -0.08, -0.02], "600 K": [-0.45, -0.33, -0.21, -0.09], "900 K": [-0.71, -0.53, -0.35, -0.17]}, "conductivity_mass_in_electron_masses": {"300 K": [15, 15, 15, 16], "600 K": [25, 25, 25, 27], "900 K": [38, 38, 38, 40]}, "seebeck_mass_in_electron_masses": {"300 K": [12, 12, 12, 11], "600 K": [7.9, 7.9, 7.8, 7.5], "900 K": [6.3, 6.3, 6.2, 6.0]}, "highest_power_factor_over_relaxation_time_1e10_W_per_m_K2_s": {"300 K": 8.5, "600 K": 6.7, "900 K": 5.4}, "doping_at_that_power_factor_per_cm3": {"300 K": 1e+21, "600 K": 1e+21, "900 K": 1e+21}, "seebeck_coefficient_at_that_power_factor_microvolt_per_K": {"300 K": 217, "600 K": 252, "900 K": 276}, "gap_of_these_bands_eV": 5.57}, "structure": {"cell": {"a": 5.591, "c": 14.544}, "sites": [["Na", "3a", 0, 0, 0], ["Na", "3a", 0, 0, 0.2187], ["Na", "3a", 0, 0, 0.502], ["Mo", "3a", 0, 0, 0.7279], ["O", "9b", 0.029, 0.4064, 0.4448], ["F", "9b", 0.0796, 0.6916, 0.291]], "relaxed_in": "r²SCAN", "starting_structure": "a measured one from the Crystallography Open Database"}, "ground_state": {"method": "r²SCAN", "program": "dft", "energy_above_hull_meV_per_atom": 0, "magnetic_order": "none"}, "notes_on_the_results": {"notes": ["The holes are so heavy that they may hop rather than move in bands, which the calculation assumes.", "The bands are r²SCAN's, corrected by a fit to HSE06's own levels at 42 k-points. Near the edges the fit misses a point that is left out of it by about 1 meV, on average.", "The bands have a gap of 5.57 eV, against a gap of 4.43 eV in r²SCAN with spin–orbit coupling.", "Within 0.3 eV of their top, the valence bands have maxima at a point near k = (0.31, 0.35, 0.32) (2 valleys, in one spin–orbit branch), at a point near k = (0.32, 0.35, 0.01) (2 valleys, in one spin–orbit branch, 0.01 eV lower), at Γ (one valley, shared by 3 bands of one spin, 0.09 eV lower) and at a point near k = (0.27, −0.02, 0.3) (one valley, 0.20 eV lower). Here k is in the reciprocal axes of the conventional cell. Valleys with a barrier of under 15 meV between them count as one. Where the coupling parts the spins, a valley that is named for a point may lie beside it.", "The values without an axis are for grains of all orientations side by side. It can conduct under 5% as well along c as it does at best, so the coefficient there is of little use.", "The highest power factor is sought among the dopings of 10¹⁷ to 10²¹ per cm³ that give the coefficient the carriers' own sign, and leave the Fermi level within 0.5 eV of the gap. At 300, 600 and 900 K it is still rising at one of those limits."]}, "run_times": {"this_property": ["r²SCAN+SOC single point with band energies, 3 runs (10 atoms, 4×4×4 k-mesh): from 6 s (bands at 10 k-points) to 12 s (bands at 60 k-points) on 16 vCPUs (AMD EPYC), summing to 29 s.", "Gaussian-process model of a hybrid's correction to the bands, 3 runs: 1 s each on 4 vCPUs, summing to 3 s.", "HSE06+SOC single point with band energies, 2 runs (10 atoms, 50 k-points, light settings): 1.8 min (bands at 14 k-points) and 2.0 min (bands at 18 k-points) on 16 vCPUs (AMD EPYC).", "BoltzTraP2, band interpolation and Boltzmann transport (10 atoms, 14 bands, 66 irreducible k-points): 6 s on 4 vCPUs (AMD EPYC).", "BoltzTraP2, band interpolation and search for valleys (10 atoms, 14 bands, 66 irreducible k-points): 3 s on 4 vCPUs (AMD EPYC).", "Together these used 71 vCPU-minutes."]}}